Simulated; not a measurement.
{"formula": "CuSnAsS4", "space_group": "Imma", "property": "Seebeck coefficient against doping and temperature", "of": {"carriers": "holes"}, "method": {"name": "Boltzmann equation at a constant relaxation time, on r²SCAN's bands with spin–orbit coupling", "program": "The DFT code and BoltzTraP2 26.3.1", "known_error": "In our tests on 18 doped crystals with gaps under 1 eV in r²SCAN, it missed 76 measured coefficients by 24 μV/K in the median, and nine in ten by under 100."}, "notes": ["The undoped values hang on the gap, and the coefficient above all on the assumption that electrons and holes have the same relaxation time. At 300 K they hold only for a perfect crystal, since a real one's defects can outnumber so few carriers.", "Each mass is that of one parabolic band with as many holes and the same conductivity or Seebeck coefficient. Those are of the holes alone, and count the undoped crystal's own among them.", "The values without an axis are for grains of all orientations side by side.", "While one sign of carrier conducts, the coefficient depends on how the relaxation time changes with energy, and not on its length. The second set of values has scattering in proportion to the density of states, which in doped crystals missed measurements by more, nearly always falling short, and sometimes had the wrong sign.", "The highest power factor is sought among the dopings of 10¹⁷ to 10²¹ per cm³ that give the coefficient the carriers' own sign, and leave the Fermi level within 0.5 eV of the gap.", "Doping only moves the Fermi level in the static crystal's bands, which is crude at 10²¹ per cm³. Phonon drag and polarons are left out, and whether the crystal can be so doped or so heated isn't calculated.", "The remaining notes are on the crystal's structure and ground state.", "r²SCAN puts Cu's and Ag's filled d levels too high, so such a compound's gap is typically 0.6 to 1.1 eV too narrow, and can close."], "caution": "Some of these results are doubtful; see the notes after them.", "structure": {"cell": {"a": 7.319, "b": 7.501, "c": 10.314}, "sites": [["Cu", "4e", 0, 0.25, 0.634], ["Sn", "4a", 0, 0, 0], ["As", "4c", 0.25, 0.25, 0.25], ["S", "8h", 0, 0.0071, 0.2481], ["S", "8i", 0.2452, 0.25, 0.9989]], "relaxed_in": "r²SCAN", "starting_structure": "a calculated one from the Alexandria database"}, "values": {"net_doping_per_cm3": [1e+18, 1e+19, 1e+20, 1e+21], "seebeck_coefficient_microvolt_per_K": {"300 K": [598, 428, 236, 68], "600 K": [-65, 190, 303, 126], "900 K": [-87, -50, 216, 159]}, "seebeck_coefficient_with_scattering_by_density_of_states_microvolt_per_K": {"300 K": [null, 367, 186, 38], "600 K": [-242, -225, 190, 87], "900 K": [-194, -196, -110, 108]}, "seebeck_coefficient_by_axis_microvolt_per_K": {"a": {"300 K": [599, 423, 231, 52], "600 K": [-5, 231, 290, 106], "900 K": [-46, -8, 226, 142]}, "b": {"300 K": [614, 436, 243, 75], "600 K": [14, 262, 312, 129], "900 K": [-40, 3, 248, 159]}, "c": {"300 K": [552, 423, 234, 106], "600 K": [-238, -22, 327, 171], "900 K": [-188, -165, 135, 195]}}, "conductivity_over_relaxation_time_1e18_per_ohm_m_s": {"300 K": [0.032, 0.31, 3.1, 26], "600 K": [0.47, 0.49, 2.6, 22], "900 K": [2.3, 2.2, 2.8, 19]}, "conductivity_over_relaxation_time_by_axis_1e18_per_ohm_m_s": {"a": {"300 K": [0.051, 0.5, 4.9, 38], "600 K": [0.59, 0.67, 3.8, 30], "900 K": [2.6, 2.6, 3.7, 25]}, "b": {"300 K": [0.034, 0.33, 3.3, 30], "600 K": [0.42, 0.49, 2.9, 26], "900 K": [2.1, 2.1, 3.1, 23]}, "c": {"300 K": [0.012, 0.11, 1.1, 9.7], "600 K": [0.39, 0.3, 1.1, 11], "900 K": [2.1, 1.9, 1.7, 11]}}, "undoped_seebeck_coefficient_microvolt_per_K": {"300 K": -174, "600 K": -94, "900 K": -91}, "undoped_seebeck_coefficient_with_scattering_by_density_of_states_microvolt_per_K": {"300 K": -460, "600 K": -239, "900 K": -194}, "undoped_seebeck_coefficient_by_axis_microvolt_per_K": {"a": {"300 K": -111, "600 K": -36, "900 K": -50}, "b": {"300 K": -50, "600 K": -20, "900 K": -44}, "c": {"300 K": -418, "600 K": -254, "900 K": -190}}, "undoped_conductivity_over_relaxation_time_1e18_per_ohm_m_s": {"300 K": 0.0096, "600 K": 0.48, "900 K": 2.3}, "undoped_conductivity_over_relaxation_time_by_axis_1e18_per_ohm_m_s": {"a": {"300 K": 0.014, "600 K": 0.6, "900 K": 2.7}, "b": {"300 K": 0.0079, "600 K": 0.42, "900 K": 2.1}, "c": {"300 K": 0.0075, "600 K": 0.41, "900 K": 2.1}}, "undoped_carriers_of_each_sign_per_cm3": {"300 K": 8.8e+16, "600 K": 5.8e+18, "900 K": 3.1e+19}, "fermi_level_below_the_valence_band_top_eV": {"300 K": [-0.12, -0.06, 0.0, 0.11], "600 K": [-0.21, -0.17, -0.06, 0.09], "900 K": [-0.24, -0.23, -0.14, 0.06]}, "conductivity_mass_in_electron_masses": {"300 K": [0.9, 0.9, 0.91, 1.1], "600 K": [1.1, 1.1, 1.1, 1.3], "900 K": [1.3, 1.3, 1.3, 1.5]}, "seebeck_mass_in_electron_masses": {"300 K": [2.8, 2.8, 2.8, 2.3], "600 K": [2.6, 2.6, 2.6, 2.4], "900 K": [2.4, 2.4, 2.4, 2.2]}, "highest_power_factor_over_relaxation_time_1e10_W_per_m_K2_s": {"300 K": 20, "600 K": 38, "900 K": 49}, "doping_at_that_power_factor_per_cm3": {"300 K": 3e+20, "600 K": 5e+20, "900 K": 9e+20}, "seebeck_coefficient_at_that_power_factor_microvolt_per_K": {"300 K": 156, "600 K": 171, "900 K": 170}, "gap_of_these_bands_eV": 0.29}, "ground_state": {"method": "r²SCAN", "program": "dft", "energy_above_hull_meV_per_atom": 60, "magnetic_order": "none"}, "notes_on_the_results": {"notes": ["The undoped crystal's own electrons and holes change the coefficient by 10 μV/K or more up to 10¹⁸ per cm³ at 300 K, up to 10¹⁹ at 600 K and up to 10²⁰ at 900 K, and the second set's often at heavier doping and lower temperature too. Those values, of which some even have their sign reversed, hang on the gap, and on giving electrons and holes the same relaxation time. r²SCAN usually makes a gap too narrow. HSE06 gives these bands a gap of 0.66 eV.", "The bands have a gap of 0.29 eV, against a gap of 0.29 eV without spin–orbit coupling.", "Within 0.3 eV of their top, the valence bands have maxima at a point near k = (0.3, 0.57, 0) (4 valleys) and at a point near k = (0.08, 0.15, 1) (one valley, 0.22 eV lower). Here k is in the reciprocal axes of the conventional cell. Valleys with a barrier of under 15 meV between them count as one. Where two bands cross, the interpolation can make the crossing look like a valley.", "The sums count the calculated bands' states within 1.2 eV of the band edges, with BoltzTraP2's limit on the Fermi function's argument (fd._FD_XMAX) set to 60. For the second set, our script finds the mean squared velocity at each energy in bins of 0.005 meV, on up to eight randomly shifted k-meshes.", "BoltzTraP2 interpolated the bands from 340 k-points that symmetry leaves distinct, and misses further points near the edges by about 2 meV. As a check, the sums were repeated with those further points in the interpolation, and on a coarser mesh of the interpolated bands, each time with other random shifts. That changes the given tables of Seebeck coefficients and conductivities by 5% or less, with a coefficient's size taken as at least 86 μV/K and at most 500. Any that it changes by over 10%, or doesn't give, is null, as is an axis's coefficient wherever its conductivity is. So is any mass or power factor that rests on one, or itself changes by over 10%, or whose best doping isn't settled."]}, "run_times": {"this_property": ["r²SCAN+SOC single point with band energies, 4 runs (14 atoms, 4×4×4 k-mesh): from 10 s (bands at 5 k-points) to 2.3 min (bands at 200 k-points) on 16 vCPUs (Intel Xeon), summing to 4.5 min.", "BoltzTraP2, band interpolation and Boltzmann transport, 3 runs (14 atoms, 9 bands): from 17 s to 36 s (both of those: 340 irreducible k-points) on 4 vCPUs (AMD EPYC), summing to 76 s.", "BoltzTraP2, band interpolation and search for valleys (14 atoms, 9 bands, 340 irreducible k-points): 7 s on 4 vCPUs (AMD EPYC).", "Together these used 77 vCPU-minutes."]}}